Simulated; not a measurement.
{"formula": "Y2Au3Al5", "space_group": "Cmc2_1", "property": "plasma frequency and Fermi velocity", "method": {"name": "r²SCAN", "program": "The DFT code and BoltzTraP2 26.3.1", "known_error": "In our tests on 28 metals, its plasma frequencies missed the measured ones by 13% in the median and were mostly too high, most of all in the magnets Fe and FeSn, at 1.7 and 2.6 times the measured."}, "notes": ["BoltzTraP2 interpolated the bands from 275 irreducible k-points. The sums over the Fermi surface are at 300 K, without spin–orbit coupling. The plasma frequency is Drude's, unscreened. All electrons are taken to have one mean free path λ, which isn't calculated. Correlations that make electrons heavier are left out."], "values": {"plasma_frequency_eV": 3.3, "rms_fermi_velocity_1e5_m_per_s": 5.28, "resistivity_times_mean_free_path_1e-16_ohm_m2": 25.4, "lowest_plasma_frequency_eV": 1.41, "highest_plasma_frequency_eV": 4.79, "resistivity_times_mean_free_path_along_best_axis_1e-16_ohm_m2": 12.3, "resistivity_times_mean_free_path_along_worst_axis_1e-16_ohm_m2": 124}, "structure": {"cell": {"a": 4.325, "b": 25.103, "c": 6.971}, "sites": [["Y", "4a", 0, 0.0186, 0], ["Y", "4a", 0, 0.3253, 0.0137], ["Au", "4a", 0, 0.1086, 0.7391], ["Au", "4a", 0, 0.2744, 0.5333], ["Au", "4a", 0, 0.4492, 0.7812], ["Al", "4a", 0, 0.102, 0.3538], ["Al", "4a", 0, 0.207, 0.8291], ["Al", "4a", 0, 0.2094, 0.2318], ["Al", "4a", 0, 0.3782, 0.4921], ["Al", "4a", 0, 0.4464, 0.1681]], "relaxed_in": "r²SCAN", "starting_structure": "a calculated one from the Alexandria database"}, "ground_state": {"method": "r²SCAN", "program": "dft", "energy_above_hull_meV_per_atom": 18, "magnetic_order": "none"}, "notes_on_the_results": {"notes": ["The plasma frequency is 4.79 eV along a, 2.78 along c and 1.41 along b, with a root mean square of 3.30. On their own k-mesh, these sums have 0.28 states per eV and atom at the Fermi level.", "The resistivity times λ is 12.3 × 10⁻¹⁶ Ω m² along a, 34.6 along c and 124 along b, with a harmonic mean of 25.4.", "The remaining notes are on the crystal's structure and ground state.", "Another structure of this formula, one from OQMD in space group Ibam, lies 11 meV per atom below the crystal."]}, "run_times": {"this_property": ["r²SCAN single point with band energies, 5 runs (20 atoms, 120 k-points): from 26 s (bands at 62 k-points) to 1.8 min (bands at 320 k-points) on 16 vCPUs, summing to 4.9 min.", "BoltzTraP2, band interpolation and Boltzmann transport, 3 runs (20 atoms): from 3 s (8 bands, 62 irreducible k-points) to 4 s (8 bands, 275 irreducible k-points) on 4 vCPUs (Intel Xeon), summing to 10 s.", "Together these used 80 vCPU-minutes."]}}